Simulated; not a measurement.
{"formula": "CoAs3", "space_group": "Im-3", "property": "the electronic and static permittivities, Born charges and optical vibrations at Γ", "method": {"name": "the dielectric response, starting from the crystal as relaxed in r²SCAN0", "program": "our DFT code", "as_run": ["Our DFT code calculated the response to a field and the vibrations at Γ by perturbation theory in r²SCAN0, for the relaxed crystal. The force constants come from a coarser k-mesh than usual, on which soft polar vibrations come out too soft."], "in_general": "Perturbation theory gives the electronic permittivity and, except in most magnets, the Born charges. Where it can't take the ground state's functional, another stands in. Harmonic vibrations give the ions' part. Against measurements, r²SCAN's electronic permittivity was typically 5% off (HSE06's 2%), at worst 31% high or 66% low, and the top frequency 3%. Across 120 crystals, r²SCAN's static permittivity was typically 4% off below 20, and 21% above. Our DFT code gives the electrons' response and force constants. A repeat uses VASP. Our own scripts take slopes where runs give only forces or Berry phases, impose symmetry and sum rules, find the modes, and apply Gonze and Lee's formulas."}, "caution": "Some of these results are doubtful; see the notes after them.", "structure": {"cell": {"a": 8.146}, "sites": [["Co", "8c", 0.25, 0.25, 0.25], ["As", "24g", 0, 0.1493, 0.3437]], "relaxed_in": "r²SCAN0", "starting_structure": "a measured one from the Crystallography Open Database"}, "values": {"electronic_permittivity": null, "static_permittivity": null, "refractive_index": null, "birefringence": null, "lowest_optical_vibration_at_Γ_in_cm⁻¹": null, "highest_vibration_at_Γ_without_the_longitudinal_shift_in_cm⁻¹": null, "highest_vibration_at_Γ_with_the_longitudinal_shift_in_cm⁻¹": null}, "notes_on_the_results": {"notes": ["Our DFT code calculated the response to a field and the vibrations at Γ by perturbation theory in r²SCAN0, for the relaxed crystal. The force constants come from a coarser k-mesh than usual, on which soft polar vibrations come out too soft.", "This tool's values are printed only as calculated, and are too unsure to count as results. The response to a field didn't converge with the k-points of our usual mesh, nor with those of a finer one.", "Electronic permittivity ε∞, with the ions held: 15.32. Well below the gap and above the vibrations, the mean gives a refractive index of 3.914.", "Born charges in e, as means over directions: Co −3.71, As +1.24 (principal values +0.59, +1.19 and +1.93).", "Static permittivity, with the ions free and the cell held: 18.1. Of the 2.82 that the ions add to the mean, 0.93 comes from the vibration at 312 cm⁻¹ (kinetic energy 78% Co and 22% As), 0.90 from that at 175 cm⁻¹ (87% As and 13% Co) and 0.81 from that at 343 cm⁻¹ (73% Co and 27% As). The polar vibrations' mean frequency, weighted by what each adds and taken over inverse squares, is 241 cm⁻¹.", "Optical vibrations at Γ, without the longitudinal shift, run from 132 to 343 cm⁻¹, and number 45. The lowest one's kinetic energy is 98% As, and the highest one's 73% Co and 27% As. With the field that a long polar wave brings, the highest frequency in any direction is 355 cm⁻¹."], "on_the_method": {"caveats": ["This tool's values are printed only as calculated, and are too unsure to count as results."]}}, "run_times": {"this_calculation": ["Our DFT code, r²SCAN0 DFPT Γ-point phonons with their ground state (16 atoms, 3×3×3 k-mesh): 13 min on 16 vCPUs (AMD EPYC).", "Our DFT code, r²SCAN0 single point (16 atoms, 3×3×3 k-mesh): 54 s on 16 vCPUs (Intel Xeon).", "Our DFT code, r²SCAN0 DFPT permittivity and Born charges with their ground state (16 atoms, 3×3×3 k-mesh): 4.1 min on 16 vCPUs (AMD EPYC).", "Our DFT code, r²SCAN0 DFPT permittivity and Born charges with their ground state (16 atoms, 5×5×5 k-mesh): 5.0 min on 32 vCPUs (AMD EPYC).", "Together these used 7.6 vCPU-hours."]}}